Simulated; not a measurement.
{"formula": "Ti4CrAu3", "space_group": "P4/mmm", "property": "Bader charges", "method": {"name": "r²SCAN, with Bader's analysis of the density", "program": "our DFT code", "known_error": "In our tests on over 100 crystals, our DFT code's and VASP's mean charges of an element differed by 0.01 e in the median, and by about 0.3 e at most, in perchlorates, where our DFT code's match a calculation with all the electrons."}, "notes": ["Sites are numbered by element in the order of the structure's list, and are given only where an element's atoms differ by 0.05 e or more.", "A Bader charge is not an oxidation state: in a salt it's usually smaller, and in an alloy it also counts how the atoms share the space.", "Our own script averages the atoms' charges, and gives any maximum of the density on a bond between two like atoms of a non-metal or metalloid to those atoms.", "Electrons between the atoms, as in an electride, count as an atom's unless the density has a maximum there.", "The values leave out spin–orbit coupling.", "The remaining notes are on the crystal's structure and ground state.", "r²SCAN puts the magnetic metals Cr, Fe and Co too low in energy beside many of their compounds, so one that has been made can seem unstable, most of all where that element is among its competing phases.", "r²SCAN can give a metal moments that are too large, or that the real one lacks, and can choose the wrong order."], "caution": "The crystal's structure or ground state is in some doubt; see the notes after the results.", "structure": {"cell": {"a": 3.025, "c": 14.266}, "sites": [["Ti", "2g", 0, 0, 0.1054], ["Ti", "2g", 0, 0, 0.3678], ["Cr", "1c", 0.5, 0.5, 0], ["Au", "1d", 0.5, 0.5, 0.5], ["Au", "2h", 0.5, 0.5, 0.2312]], "relaxed_in": "r²SCAN", "starting_structure": "a calculated one from the Alexandria database"}, "values": {"mean_charges_e": {"Ti": 1.26, "Cr": -0.93, "Au": -1.37}, "charges_of_unlike_sites_e": {"Ti1": 1.15, "Ti2": 1.37, "Au1": -1.42, "Au2": -1.35}, "mean_basin_volumes_Å3": {"Ti": 10.9, "Cr": 16.8, "Au": 23.3}}, "ground_state": {"method": "r²SCAN", "program": "our DFT code", "energy_above_hull_meV_per_atom": 67, "magnetic_order": "antiferromagnetic", "kind_of_order_is_decided_in_this_method": false}, "notes_on_the_results": {"notes": ["The remaining notes are on the crystal's structure and ground state.", "The magnetic order is undecided, since the lowest states are too close to rank with confidence."]}, "run_times": {"this_property": ["Our DFT code, r²SCAN single point with Bader charges (16 atoms, 338 k-points, spin-polarised): 52 s on 16 vCPUs (AMD EPYC)."]}}